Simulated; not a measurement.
{"formula": "Ir3Zn2Ga2", "space_group": "R-3m", "property": "relaxed structure and formation energy", "method": {"name": "r²SCAN", "program": "our DFT code", "known_error": "On alloys and other crystals with few anions or none in our tests, it missed measured formation enthalpies by 0.05 eV per atom and volumes by 1.5% on average. Its competing phases and elements may have used any of our builds. Put on one zero, their energies agreed within 0.13 meV per atom in nine of ten, but about one magnetic run in fifty ended in another state."}, "notes": ["A learned potential took the relaxation's first steps, and DFT finished it. No distortion of lower symmetry was looked for, except any that an order of spins or orbitals brings, so the crystal may be unstable against one.", "The values with spin–orbit coupling rest on a further run, with no atom moved. All the others leave it out. In our tests on six compounds, our DFT code and VASP differed by 0.01 eV per atom on average in the coupling's effect on the formation energy.", "The hull is built from a list of measured and predicted phases of these elements, in the same method. Most of those were relaxed by a learned potential and then loosely by DFT, which in a few left the potential's cell as it was.", "In our tests the cohesive energies of 22 transition metals missed by 0.4 eV per atom on average, and a compound carries its elements' errors in proportion.", "The states at the Fermi level are averaged over about 0.1 eV.", "A label such as Ir1 counts that element's sites, in the structure's order.", "The formation energy is relative to fcc Ir, hcp Zn and α-Ga.", "Our list of phases has no other structure of this formula, so none was compared."], "values": {"formation_energy_eV_per_atom": -0.304, "energy_above_hull_meV_per_atom": 109, "cohesive_energy_eV_per_atom": 4.59, "band_gap_eV": 0.0, "states_at_fermi_level_per_eV_per_atom": 0.42, "unenhanced_sommerfeld_coefficient_mJ_per_K2_per_mol_of_atoms": 0.98, "density_g_per_cm3": 13.42, "volume_Å3_per_atom": 14.96, "magnetic_order": "none", "formation_energy_with_spin_orbit_eV_per_atom": -0.288, "band_gap_with_spin_orbit_eV": 0.0, "states_at_fermi_level_with_spin_orbit_per_eV_per_atom": 0.44, "dimensions_of_bonding": 3, "is_polar": false, "nearest_neighbours_Å": {"Ir–Ga": 2.49, "Ir–Zn": 2.52}, "neighbours": {"Ir1": "2 Zn at 2.64 Å, 6 Ga at 2.69 Å and 6 Ir at 2.90 Å", "Ir2": "4 Ga (3 at 2.49 and 1 at 2.64 Å), 4 Zn (1 at 2.52 and 3 at 2.69 Å) and 3 Ir at 2.90 Å", "Zn": "5 Ir (1 at 2.52, 1 at 2.64 and 3 at 2.69 Å), 3 Zn at 2.83 Å and 3 Ga at 2.90 Å", "Ga": "7 Ir (3 at 2.49, 1 at 2.64 and 3 at 2.69 Å) and 3 Zn at 2.90 Å"}, "shortest_distances_of_other_pairs_Å": {"Ga–Ga": 3.3}, "lowest_mixture_of_other_formulas": [{"formula": "Ir2ZnGa", "space_group": "Fm-3m", "share_of_atoms": 0.534, "formation_energy_eV_per_atom": -0.406, "structure_is_from": "the Materials Project"}, {"formula": "Ir6ZnGa9", "space_group": "P1", "share_of_atoms": 0.271, "formation_energy_eV_per_atom": -0.505, "structure_is_from": "our own calculations"}, {"formula": "Ir4Zn9", "space_group": "I4/mmm", "share_of_atoms": 0.196, "formation_energy_eV_per_atom": -0.305, "structure_is_from": "our own calculations"}], "energy_above_that_mixture_meV_per_atom": 109}, "structure": {"cell": {"a": 4.248, "c": 20.109}, "sites": [["Ir", "3a", 0, 0, 0], ["Ir", "6c", 0, 0, 0.2567], ["Zn", "6c", 0, 0, 0.1315], ["Ga", "6c", 0, 0, 0.3881]], "relaxed_in": "r²SCAN", "before_relaxation": {"source": "a calculated one from the Alexandria database", "space_group": "R-3m", "cell": {"a": 4.291, "c": 20.38}, "sites": [["Ir", "3a", 0, 0, 0], ["Ir", "6c", 0, 0, 0.2572], ["Zn", "6c", 0, 0, 0.132], ["Ga", "6c", 0, 0, 0.3879]]}}, "notes_on_the_results": {"notes": ["No lower state came from starting with parallel or opposed spins."]}, "run_times": {"relaxation_and_ground_state": ["The learned potential PET-MAD, first guess at the structure, which DFT may not use (7 atoms): 11 s on 4 vCPUs (Intel Xeon).", "Our DFT code, r²SCAN single point, 8 runs: from 10 s (7 atoms, 338 k-points, light settings) to 26 s (14 atoms, 169 k-points, spin-polarised, light settings) on 4 vCPUs (Intel Xeon), summing to 2.0 min.", "Our DFT code, r²SCAN single point, 2 runs (14 atoms, 196 k-points, spin-polarised, light settings): 18 s each on 16 vCPUs (Intel Xeon).", "Our DFT code, r²SCAN relaxation (7 atoms, 392 k-points, 5 steps): 20 s on 4 vCPUs (Intel Xeon).", "Our DFT code, r²SCAN single point with band energies (7 atoms, 500 k-points, bands at 213 k-points): 22 s on 4 vCPUs (Intel Xeon).", "Our DFT code, r²SCAN single point with density of states (7 atoms, 196 k-points, 1,568-point k-mesh for the density of states): 13 s on 4 vCPUs (Intel Xeon).", "Our DFT code, r²SCAN+SOC single point with density of states (7 atoms, 196 k-points, 1,568-point k-mesh for the density of states): 14 s on 16 vCPUs (AMD EPYC).", "Together these used 26 vCPU-minutes."]}}